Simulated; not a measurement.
{"film": "amorphous In–Ga–Zn oxide (In:Ga:Zn = 2:1:1)", "defect": "an oxygen vacancy", "series": "Oxygen vacancies in amorphous In–Ga–Zn oxide (In:Ga:Zn = 2:1:1), from site to site", "method": "Plane-wave PAW DFT in our DFT code, at the one k-point (¼, ¼, ¼) and at the film's own fixed lattice. r²SCAN found the structures, with the middle of a smooth cutoff at 330 eV in the searches and then at 540 eV. HSE06, DD-PBE0 and HISS are single points at those structures, at 510 eV. DD-PBE0 has 1/ε∞ = 0.267 of exact exchange, by the film's calculated ε∞, and HISS is a double range-separated hybrid. An even number of electrons was relaxed without spin, and then tested for a lower magnetic state in r²SCAN, but in the hybrids only at saddles with a narrow gap. \"HSE06, relaxed\" is no single point, but has each structure converged again in HSE06. At each charge DFT relaxed starting structures about the site, and for a full shell that stayed there a learned potential proposed more. The lowest form at the site was taken, which needn't be the lowest in the cell. Where hops were searched, it then settled, step by step, into any lower minimum that it reaches with its electrons kept, either over less than 0.2 eV or, if that minimum is no hop away, by a way no higher than its lowest hop. Values are for the settled form unless they say otherwise. A vacancy lies at that O site of the perfect film which is left over when all O are matched to those by the least movement, so it can move while trapped electrons stay on some of the same metals. An ionised one often settles at another site, and its main level then includes that move. Annealing, which wasn't done, would let an ionised one find lower sites and the glass close up further about it, and so raise its levels. A formation energy has the Fermi level at the conduction edge, counts O from ½O₂ and H from ½H₂ at rest, and has Kumagai and Oba's correction for a charge's images. A level (q/q′) is the Fermi level at which those charges tie. Levels are counted from the same method's conduction edge in the perfect cell, with its atoms at rest, so a negative one is in the gap and a positive one in the band. That edge is at Γ, from a 2×2×2 mesh. Electrons that spread over more than a quarter of the atoms are the band's, and give no value. Atoms' shares and charges, lengths and harmonic wavenumbers are r²SCAN's. A free energy adds the ideal gas and three modes for each atom that comes or goes, and no other change in the film's vibrations or edges. To see whether the glass itself had relaxed, each full shell's form was undone, with any missing O put back in the best of up to 25 holes. A form one hop away wasn't, and may include such a gain. It's the end of one of the lowest few hops, and others may end lower. In, Ga and Zn count as bonded to O within 2.65, 2.35 and 2.5 Å, and to H within 2.45, 2.2 and 2.25. A bond to O is broken or made if it passes that by 0.15 Å on both sides. Coordinates are in Å from the O, the vacant site, the H or the middle of two H.", "film's_making": "The film is modelled by 8 cubic, periodic and stoichiometric cells of 171 atoms, with no surface and no hydrogen of their own. A learned potential cooled each from a melt, at 10 K/ps from 1,900 to 700 K, at no pressure. r²SCAN relaxed the cells to zero pressure, though a cube keeps a shear stress of about 1 GPa, and aged them: it put a vacancy (neutral, and +2) or a proton at each O, or a hydride beside each metal atom, relaxed, undid that and relaxed again, and kept any form that was over 0.04 eV lower with no O–O or metal–metal bond. A wider search can still find lower ones. A sputtered or ALD film isn't made so, and its structure may differ.", "known_errors": "At 34 sites r²SCAN's search was repeated with twice the effort and another seed. Of their 60 forms, 49 kept their energy within 0.05 eV. Seven came out lower, by up to 0.4 eV (about 30% of r²SCAN's gap), and four higher, by up to 0.75. Forms in five compositions were relaxed again in cells eight times as large, in r²SCAN at the lower cutoff and with no new search. Some bare vacancies then gave their electrons to the band, and fell by 0.4 to 1.5 eV (30% of r²SCAN's gap or more), so the small cell can hold forms that a film wouldn't. They were all three neutral ones whose filled level lay within 0.3 eV of the conduction edge, three of 13 from there to 0.7, and seven of nine at +1 within 0.6, but none of 13 deeper forms. With electrons kept at the defect, 39 levels moved by 0.05 eV (root mean square; 4% of that gap), and 81 formation energies by 0.06, but 20 others, in which more than five atoms move over 0.5 Å, by 0.18 (15%). At the same structures, 16 r²SCAN levels differed in VASP by 0.04 eV, and 40 formation energies by 0.07 (root mean squares; 3 and 5% of the gap). From each method's conduction edge, 29 levels lay on average 0.57 eV higher in r²SCAN than in the RPA with G₀W₀'s edge, and 0.40 higher in HSE06 (19 and 14% of G₀W₀'s gap). DD-PBE0's and HISS's differed from the RPA's by 2 and 5% of it (root mean squares), though their gaps are 17% wider. Where the ionised vacancy barely stays at its site, how far it settles depends on the search. ", "lab_check": "We found no measured thermodynamic level or formation energy of this defect in an amorphous film, so those and their trends with composition are unchecked. In crystalline ZnO, each method makes the vacancy deep, with no stable +1 charge, as is observed. Its filled level's depth there was 32% (1.0 eV) less than its absorption peak's energy in HSE06, which misses our bar of 0.8 eV, and 9 to 11% less in DD-PBE0 and HISS. With no bar set, 53 neutral vacancies' filled levels in amorphous InGaZnO₄ were compared with the mean optical depths of states in two sorts of transistor, which were put down to vacancies only by comparison with DFT. On average HSE06's were 17 and 31% too shallow, DD-PBE0's 36 and 13% too deep, and HISS's within 15%. HSE06's gap of amorphous InGaZnO₄ is 21% under measured ones, and DD-PBE0's and HISS's are 8 to 9% over.", "cell": {"atoms": "In36 Ga18 Zn18 O99", "side_Å": 13.0, "film's_density_g/cm³": 6.1}, "site": "cell 4, site 151 (Ga2Zn), an O that was chosen at random, apart from its cell's others", "that_O_in_the_perfect_film": {"its_metals_(and_how_many_O_each_has)": "Ga at 1.86 Å (5 O), Zn at 1.92 Å (4 O), Ga at 1.95 Å (5 O)", "Bader_charge_e": -1.32, "electron's_potential_energy_over_the_mean_at_O_eV": -0.12, "atoms_within_3.5_Å_xyz": "O 0.00 0.00 0.00; Ga 1.40 1.05 0.62; Zn -1.42 0.60 -1.15; Ga -0.37 -1.33 1.38; Ga 1.38 -1.54 -1.19; O 1.15 -2.16 0.63; O 2.62 -0.17 -0.37; O -1.09 0.01 2.56; O -0.31 -2.32 -1.66; O -1.15 2.56 -0.86; O -2.93 0.23 0.16; O 0.40 2.58 1.51; O 2.02 0.61 2.39; O -1.80 -2.46 1.05; O 1.20 -0.67 -2.95; O 2.12 2.53 -0.43; Ga -2.64 0.86 1.92; Zn 0.59 3.05 -1.60"}, "cell's_gap_eV": {"r²SCAN": 1.24, "HSE06": 2.34, "DD-PBE0": 3.2, "HISS": 3.27, "HSE06, relaxed": 2.38}, "calculated_static_permittivity_in_the_correction": 13.8, "charges": [{"charge": "+2", "starting_structures": "28, of which 2 went to another place or bonding", "film's_change": {"furthest_move": "O by 1.01 Å", "move_over_0.5_Å": "2 O and 1 Ga", "bonds_broken": "2 In–O", "bonds_made": "1 In–O and 2 Zn–O"}, "atoms_within_3.5_Å_xyz": "Zn -1.45 0.42 -1.32; O -0.66 -1.39 -1.47; O 2.20 -0.31 -0.17; Ga 1.74 1.18 0.79; Ga 1.23 -1.57 -1.20; Ga -0.52 -1.69 1.77; O 0.60 -2.48 0.48; O -1.05 -0.07 2.47; O -1.10 2.33 -0.90; O 0.47 2.39 1.45; O -2.88 0.19 0.10; Ga -2.62 0.79 1.87; O 1.32 -0.77 -3.04; O 2.26 2.55 -0.45; O 2.21 0.71 2.54; O -2.04 -2.56 1.23; Zn 0.61 3.07 -1.56", "formation_energy_eV": {"r²SCAN": 3.55, "HSE06": 3.61, "DD-PBE0": 4.37, "HISS": 4.6, "HSE06, relaxed": 3.68}, "of_which_the_images'_correction_in_r²SCAN_eV": 0.43, "a_lower_form_one_hop_away": {"hop": "the vacancy moves", "barrier_in_r²SCAN_eV": 0.51, "formation_energy_eV": {"r²SCAN": 2.27, "HSE06": 2.42, "DD-PBE0": 3.18, "HISS": 3.42, "HSE06, relaxed": 2.53}}}, {"charge": "+1", "starting_structures": "5, of which 5 gave electrons to the conduction band", "no_form": "r²SCAN found none here, and the hybrids weren't tried."}, {"charge": "0", "starting_structures": "34, of which 3 gave electrons to the conduction band", "trapped_electrons": {"of_the_highest_filled_level": "Ga with 4 O has 22% (and gains 0.72 e), Zn with 3 O has 18% (and gains 0.38 e)", "closest_of_those_metals": "Ga–Zn at 2.69 Å, against 3.36 in the perfect film"}, "film's_change": {"furthest_move": "Zn by 0.39 Å"}, "atoms_within_3.5_Å_xyz": "Zn -1.08 0.54 -0.96; Ga 1.14 0.94 0.50; Ga -0.41 -1.49 1.64; O 1.03 -2.08 0.60; Ga 1.43 -1.59 -1.26; O 2.56 -0.21 -0.42; O -0.36 -2.18 -1.62; O -1.11 -0.01 2.55; O -2.83 0.23 0.13; O -1.13 2.56 -0.85; O 0.34 2.63 1.51; O 1.93 0.57 2.31; O 2.10 2.49 -0.42; O -1.86 -2.49 1.10; O 1.26 -0.72 -3.02; Ga -2.65 0.86 1.90; O -1.69 0.40 -2.96; Zn 0.61 3.04 -1.61", "trapped_electrons'_Kohn–Sham_level_eV": {"r²SCAN": -0.54, "HSE06": -1.05, "DD-PBE0": -1.82, "HISS": -1.54, "HSE06, relaxed": -1.12}, "formation_energy_eV": {"r²SCAN": 4.07, "HSE06": 3.92, "DD-PBE0": 3.97, "HISS": 4.45, "HSE06, relaxed": 3.92}}], "level_(+2/0)_from_the_conduction_edge_eV": {"r²SCAN": 0.26, "HSE06": 0.16, "DD-PBE0": -0.2, "HISS": -0.07, "HSE06, relaxed": 0.12}, "that_level_with_the_lower_forms_one_hop_away_eV": {"r²SCAN": 0.9, "HSE06": 0.75, "DD-PBE0": 0.4, "HISS": 0.52, "HSE06, relaxed": 0.7}, "stable_charge_at_the_conduction_edge,_before_any_hop": {"r²SCAN": "+2", "HSE06": "+2", "DD-PBE0": "0", "HISS": "0", "HSE06, relaxed": "+2"}, "those_methods_agree_on_it": false, "notes": ["In DD-PBE0 and HISS, the other charge is the stable one after that hop."], "note_on_the_runs": "A run of rough relaxations has up to four, with the time of all and the steps of the longest.", "run_times": ["rough r²SCAN relaxations of a search, in our DFT code, 23 runs (170 to 171 atoms): 51 to 608 s each on 8 vCPUs (AMD EPYC, Intel Xeon).", "relaxations with a learned potential, and not DFT, 2 runs (170 atoms): 6 s each on one shared H100.", "r²SCAN relaxation and single point, in our DFT code, 2 runs (170 atoms): 259 to 262 s each on 8 vCPUs (AMD EPYC).", "single points in HSE06, DD-PBE0, HISS, with the search for lower states, in our DFT code (170 atoms): 40 s on one H100.", "HSE06 relaxation and single point, in our DFT code (170 atoms): 21 s on one H100.", "rough r²SCAN relaxations of a search, in our DFT code, 2 runs (170 atoms): 330 to 430 s each on 4 vCPUs (AMD EPYC).", "single points in HSE06, DD-PBE0, HISS, with the search for lower states, in our DFT code, 2 runs (170 to 171 atoms): 39 to 47 s each on one H200.", "HSE06 relaxation and single point, in our DFT code, 2 runs (170 to 171 atoms): 21 to 27 s each on one H200.", "the molecule O₂ in each method, in our DFT code (2 atoms): 291 s on 8 vCPUs (AMD EPYC).", "r²SCAN force constants by finite differences, in our DFT code (171 atoms): 278 s on 8 vCPUs (AMD EPYC).", "r²SCAN relaxation and single point, in our DFT code (171 atoms): 14 s on one H200.", "single points in r²SCAN, HSE06, DD-PBE0, HISS, with the search for lower states, in our DFT code (171 atoms): 123 s on one H200.", "single points in HSE06, with the search for lower states, in our DFT code (171 atoms): 37 s on one H200."]}